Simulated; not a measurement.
{"formula": "La7SbS5", "space_group": "Cmcm", "property": "Mössbauer parameters", "of": {"nucleus": "121Sb"}, "method": {"name": "r²SCAN+rVV10", "program": "dft", "known_error": "These runs use the DFT code's usual PAW data, as the ground state did."}, "notes": ["The parameters are for atoms at rest. Velocities are for the γ ray of 37.13 keV. The coupling is eQVzz, for the ground level's tabulated quadrupole moment Q of −543 mb (Stone, IAEA, INDC(NDS)-0833, 2021).", "The hyperfine field rests on the calculated magnetic order, leaves out its orbital and dipolar parts, and isn't given as a value. At Sb in Pd₂MnSb it was 15% too large (Phys. Rev. C 13, OSTI 7362589).", "Spin–orbit coupling is left out, which can move the gradients at and beside Sb. In our tests it moved some heavy elements' by next to nothing, and Bi's in Bi₂Se₃ by over half.", "The gradients are those of the magnetic state, whose order, uneven filling of the orbitals or slight distortion can give a site a gradient or an asymmetry that the structure's symmetry forbids."], "caution": "The crystal's structure or ground state is in some doubt; see the notes after the results.", "values": {"sites": {"Sb": {"isomer_shift_mm_per_s": 1.27, "quadrupole_coupling_mm_per_s": 4.73, "Vzz_1e21_V_per_m2": -10.8, "asymmetry": 0.44, "Vzz_axis": "along a", "contact_hyperfine_field_T": null}}}, "structure": {"cell": {"a": 4.227, "b": 13.694, "c": 24.713}, "sites": [["La", "4c", 0, 0.4753, 0.25], ["La", "8f", 0, 0.0944, 0.6104], ["La", "8f", 0, 0.1772, 0.173], ["La", "8f", 0, 0.3645, 0.536], ["Sb", "4c", 0, 0.8, 0.25], ["S", "4a", 0, 0, 0], ["S", "8f", 0, 0.2729, 0.0699], ["S", "8f", 0, 0.4576, 0.6404]], "relaxed_in": "r²SCAN+rVV10", "starting_structure": "a calculated one from the Alexandria database"}, "ground_state": {"method": "r²SCAN+rVV10", "program": "dft", "energy_above_hull_meV_per_atom": 36, "magnetic_order": "antiferromagnetic"}, "notes_on_the_results": {"notes": ["At Sb the calculation gives a contact hyperfine field of size 3.0 T.", "By Löwdin's projections in the DFT code, Sb's valence shell holds 1.52 s and 3.82 p electrons, of which the p orbital along the axis of Vzz holds 1.29 electrons, and the two across it 1.27 each on average. These counts move charge from anions to cations, so they compare only between sites with like neighbours, and to about 0.03 electron. In our tests an imbalance of under 0.2 electron followed the gradient poorly. In a few test crystals an s electron was worth about −19 mm/s of shift, and a p electron +1.", "The isomer shift is against InSb, from the density at the nucleus by a straight line that is fitted to the measured shifts of 16 sites. How well it ranks similar crystals hasn't been tested.", "The remaining notes are on the crystal's structure and ground state.", "Only some starts reach its moments, and DFT often gives such a metal moments that the real one lacks, so this one's may not be real."]}, "run_times": {"this_property": ["r²SCAN+rVV10 single point with electric field gradients (52 atoms, 84 k-points, spin-polarised): 5.2 min on 16 vCPUs (Intel Xeon).", "r²SCAN+rVV10 single point with electric field gradients on a coarser k-mesh as a check (52 atoms, 40 k-points, spin-polarised): 3.0 min on 16 vCPUs (Intel Xeon).", "r²SCAN+rVV10 single point (52 atoms, 80 k-points, spin-polarised): 16 min on 16 vCPUs (Intel Xeon).", "Together these used 6.4 vCPU-hours."]}}